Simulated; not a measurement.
{"formula": "MnFe3Co4", "space_group": "Im-3m", "property": "pair of antisites", "of": {"defect": "Fe and Mn on each other's sites", "charge": 0}, "method": {"name": "r²SCAN supercell, relaxed in a fixed cell", "program": "dft", "known_error": "It wasn't checked against measurement; in our tests larger cells changed it by up to 0.52 eV, and may change it by more where the two atoms aren't neighbours or leave their sites."}, "notes": ["Two nearby atoms of unlike elements, from among Co, Fe and Mn, were exchanged in a ferromagnetic supercell of 64 atoms that repeats every 9.9 Å, and all atoms were relaxed in the fixed cell.", "The remaining notes are on the crystal's structure and ground state.", "r²SCAN can give a metal moments that are too large, or that the real one lacks, and can choose the wrong order."], "values": {"energy_to_exchange_two_nearby_atoms_eV": 0.0}, "structure": {"cell": {"a": 5.688}, "sites": [["Mn", "2a", 0, 0, 0], ["Fe", "6b", 0, 0.5, 0.5], ["Co", "8c", 0.25, 0.25, 0.25]], "relaxed_in": "r²SCAN", "starting_structure": "a calculated one, made by putting other elements into a structure from the Materials Project or the Crystallography Open Database and relaxing it with the learned potential PET-OMat"}, "ground_state": {"method": "r²SCAN", "program": "dft", "energy_above_hull_meV_per_atom": 0, "magnetic_order": "ferromagnetic"}, "notes_on_the_results": {"notes": ["The cheapest pair is Fe–Mn (2.84 Å), whose exchange takes 0.00 eV.", "The mean distance to the atoms that were nearest to each site goes from 2.46 to 2.49 Å with Mn on Fe's site (8 Co) and from 2.46 to 2.44 Å with Fe on Mn's site (8 Co).", "The exchanged atoms' moments: Mn +3.3 μB, against +3.3 on its own site; Fe +3.0 μB, against +3.0 on its own site. Each is counted in a sphere whose size follows the atom's shortest bond, so part of a change can come from that. It changes the crystal's net moment by +0.05 μB.", "A learned potential (PET-OMat) gave DFT its first guesses, and found no other low minimum by pushing the atoms around this pair, leaving aside any in which it goes back. Also relaxed: Co–Fe (2.46 Å), 0.99 eV higher; Co–Mn (2.46 Å), 1.37 eV higher. That comparison is only on the relaxation's coarser k-points."]}, "run_times": {"this_property": ["The learned potential PET-OMat, relaxations of a supercell with an antisite pair (64 atoms, 3 defect positions): 13 s on 16 vCPUs (AMD EPYC).", "r²SCAN relaxation in a fixed cell, 4 runs (64 atoms, 3×3×3 k-mesh, spin-polarised): from 2.0 min (3 steps) to 4.7 min (4 steps) on 16 vCPUs (Intel Xeon), summing to 12 min.", "r²SCAN single point, 7 runs (64 atoms, spin-polarised): from 1.7 min (3×3×3 k-mesh) to 8.3 min (6×6×6 k-mesh) on 16 vCPUs (Intel Xeon), summing to 25 min.", "r²SCAN single point (8 atoms, 6×6×6 k-mesh, spin-polarised): 11 s on 4 vCPUs (Intel Xeon).", "r²SCAN single point (8 atoms, 12×12×12 k-mesh, spin-polarised): 14 s on 4 vCPUs (AMD EPYC).", "Together these used 9.7 vCPU-hours.", "Its runs, timed or not, include those on the perfect crystal."]}}